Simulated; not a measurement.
{"formula": "NaEuGdH6", "space_group": "P3", "property": "magnetic ordering temperature, exchange couplings and magnons", "method": {"name": "r²SCAN+U (U = 5.4 eV on Eu and 6.6 eV on Gd) linear response, with a classical Monte Carlo", "program": "The DFT code and UppASD 6.0.2", "known_error": "It gave 0.5 to 2.9 times the measured one, and came within a quarter for none."}, "notes": ["These values belong to the calculated collinear order, which may well not be the real one, and another order would have others.", "The spins are turned slightly, with all the electrons free to relax, and the energy is mapped on E = −Σ J e·e over pairs of unit vectors, so a positive J favours parallel spins.", "The model leaves out anisotropy, which can hold a collinear order against a small gain.", "The Curie–Weiss temperature is much rougher than an ordering temperature, and can have the wrong sign where couplings compete.", "A coupling's neighbours are the number of such pairs that an atom of its first site has, on average.", "With the same couplings, quantum spins S would have mean-field and Curie–Weiss temperatures (S + 1)/S times as large as these classical ones.", "The model leaves out the spins' dipolar energy, which matters where they order at a few kelvin.", "With a U the couplings and magnons may still be too strong. Classical spins order too low, which can hide that in the temperature.", "The remaining notes are on the crystal's structure and ground state.", "r²SCAN can make the volume of a compound of divalent Eu 5% too small.", "r²SCAN puts europium's filled 4f states too high, so the real gap may be much wider than r²SCAN's.", "r²SCAN can choose the wrong magnetic order, or give one to a crystal that really has none."], "caution": "Some of these results are doubtful; see the notes after them.", "structure": {"cell": {"a": 5.945, "c": 3.599}, "sites": [["Na", "1a", 0, 0, 0], ["Eu", "1b", "1/3", "2/3", 0.167], ["Gd", "1c", "2/3", "1/3", 0.6551], ["H", "3d", 0.0663, 0.687, 0.6645], ["H", "3d", 0.4183, 0.1042, 0.1548]], "relaxed_in": "r²SCAN", "starting_structure": "a calculated one, made by putting other elements into a structure from the Materials Project or the Crystallography Open Database and relaxing it with the learned potential PET-OMat"}, "values": {"curie_temperature_K": null, "mean_field_temperature_K": null, "curie_weiss_temperature_K": -26, "model_keeps_the_order": false, "magnon_bandwidth_meV": null, "mean_spins_with_what_they_induce_μB": {"Eu": 6.99, "Gd": 7.01}, "chief_couplings": [{"pair": "Eu–Eu", "distance_Å": 3.6, "neighbours": 2, "J_meV": 1.34}, {"pair": "Eu–Eu", "distance_Å": 5.95, "neighbours": 6, "J_meV": 0.25}, {"pair": "Gd–Gd", "distance_Å": 3.6, "neighbours": 2, "J_meV": -2.91}, {"pair": "Gd–Gd", "distance_Å": 5.95, "neighbours": 6, "J_meV": 0.2}, {"pair": "Eu–Gd", "distance_Å": 3.86, "neighbours": 3, "J_meV": -0.83}, {"pair": "Eu–Gd", "distance_Å": 3.9, "neighbours": 3, "J_meV": -1.19}]}, "ground_state": {"method": "r²SCAN", "program": "dft", "energy_above_hull_meV_per_atom": 0, "magnetic_order": "ferromagnetic", "kind_of_order_is_decided_in_this_method": false}, "notes_on_the_results": {"notes": ["Europium's couplings are weak, so they can be sensitive to the PAW data, to the U, and to the orbitals on which that acts, which here are orthogonalised pseudo-atomic ones.", "In this calculation it is an insulator.", "All of one atom's couplings add up to: Eu −1.82, Gd −11.6 meV. The model fades them out between 7 and 14 Å, and each sum is of the faded ones, though the chief couplings are given whole.", "Cooled in UppASD, the model ends in a spiral or canted state, 7.1 meV per spin below this order. In that state the Gd–Gd pairs at 3.60 Å that are parallel in this order have a mean cosine of −0.61, and the Eu–Gd pairs at 3.90 Å that are parallel in this order have a mean cosine of −0.54.", "In a classical Monte Carlo (UppASD) the cooled state orders at 17 K, against 31 K in mean field. Since that state isn't the collinear order that was calculated, neither of its temperatures is given as a value. Couplings from small turns may not hold so far from the calculated order, so they suggest only that turning some spins would lower it.", "The response is on a k-mesh of 162 points, with a smearing of 0.05 eV.", "The remaining notes are on the crystal's structure and ground state.", "The magnetic order is undecided, since the lowest states are too close to rank with confidence.", "The gap depends on the order: in r²SCAN and on the same k-points, another state, with a net moment of 7.0 μB per formula unit, has a gap that is 0.06 eV wider."]}, "run_times": {"this_property": ["r²SCAN+U single point (9 atoms, 162 k-points, spin-polarised, light settings): 14 s on 4 vCPUs (Intel Xeon).", "r²SCAN+U single point with exchange couplings (9 atoms, 162 k-points, spin-polarised): 6.9 min on 4 vCPUs (Intel Xeon).", "UppASD, classical Heisenberg Monte Carlo temperature scan with the model's ground state (2 spins and 216 couplings per cell, supercells of some thousands of spins): 2.1 min on 2 vCPUs (AMD EPYC).", "Together these used 33 vCPU-minutes."]}}